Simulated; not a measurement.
{"fragment": "Al(N(CH3)2)I", "formula": "AlC2H6NI", "face": "θ-CuAl₂(001)", "about": "Part of a network of reactions for the thermal atomic layer deposition of CuAl2 on itself. The slab was cut from the crystal at rev-vdW-DF2's lattice (a = 6.044, c = 4.870 Å), and is 7.1 Å thick, with its lowest 55% of atoms held and Al outermost. In rev-vdW-DF2 it had the lowest surface energy of 29 endings of 9 low-index faces that aren't polar, each in its smallest cell, at chemical potentials midway between those of the film's equilibria with its two neighbouring solids. In rev-vdW-DF2's tests of this slab with Cl, CO and an adatom, a finer k-mesh than the energies' moved an energy of adsorption by up to 0.07 eV (5.8%), a wider cell (where the site was the same) by 0.02 eV (1.8%), and more held layers by 0.10 eV (8.0%), where the percentages are of those energies' mean size. The film is taken to be this form of the crystal, though it may grow in another, or be amorphous.", "method": "Plane-wave PAW DFT. rev-vdW-DF2 made the structures and vibrations, from starts that learned potentials proposed, and r²SCAN+rVV10, optB88-vdW and RPBE are single points on those structures. optB88-vdW is close kin to rev-vdW-DF2, so their agreement shows little, and RPBE has no dispersion, so it binds large fragments too weakly. A star marks what is adsorbed. Each fragment is alone in its cell on a clean face, where a film that grows is crowded and rough. Energies are electronic, with no zero-point energy unless they say so. The slab is Al64Cu24, with its lowest 48 atoms held, in a cell of 1.46 nm² by 25 Å, with a dipole correction. Its k-mesh is 3×3 for structures and 3×3 for energies, which are extrapolated from a Gaussian smearing of 0.2 eV. Each energy had a search for lower electronic states. rev-vdW-DF2's also tested for a magnet, and the other methods have spin only where it found one. Free molecules and solids were relaxed in rev-vdW-DF2 too, in cells and meshes of their own, and each method has one cutoff for them and the slab. Atoms count as bonded within 1.22 times the sum of their covalent radii plus 0.1 Å, and hollows of different stacking aren't told apart. Wavenumbers are with the slab held still, so by the reduced mass the stretch of a bond to one of its atoms is too low, by up to about half where that atom is much the lighter.", "search": "The learned potential PET-MAD relaxed 112 starts, which were made by docking it at random sites. It then tried 96 changes to the lowest. Another learned potential relaxed 144 more starts. DFT relaxed 5 of the proposed structures.", "known_errors": ["Against 9 binding energies of H, O and small molecules on Ru, Rh and Ir, derived from measurements, the mean absolute error was 0.33 eV (29% of the mean size) in rev-vdW-DF2, 0.49 (43%) in r²SCAN+rVV10, 0.33 (29%) in optB88-vdW and 0.29 (25%) in RPBE. In rev-vdW-DF2, all of them were too strong. RPBE's error is mostly that of NH₃ and two alkanes, which it binds too weakly or not at all. In rev-vdW-DF2, 7 differences between them of over 0.2 eV (0.61 on average) were 25% off, and 100% had the right sign. So rev-vdW-DF2 missed our pass mark (0.2 eV and 25%, with differences under 50% off and 85% right in sign). Trends between faces are barely tested. No measured case had a halogen, a precursor or a large ligand, or was on Mo or a compound.", "In all 26 whole reactions that were checked against tabulated enthalpies (of metal halides, carbonyls and RuO₄), all four methods put the way from the gaseous precursor to the film too far uphill, by a mean 1.6 to 1.9 eV a molecule (47% to 57% of the mean size). Their spread doesn't show this error, and how it's shared among the steps is unknown.", "A random 75 early fragments were searched again, about three times as hard and from another seed. In rev-vdW-DF2 that found a state over 0.1 eV lower (3% of a mean formation energy) in 6 of them, by at most 0.8 eV. The larger ones among them had had about 50 to 65 starts on PET-MAD, where later ones have 112."], "first_starts_that_became_something_else_on_PET-MAD": {"Al(N(CH3)2)* + I*": 5}, "formation_energy_eV": {"reaction": "Al(solid) + 2 CH4(g) + NH3(g) + HI(g) → Al(N(CH3)2)I* + 3 H2(g)", "rev-vdW-DF2": -1.17, "r²SCAN+rVV10": -1.05, "optB88-vdW": -1.51, "RPBE": 0.13, "range": "1.64 eV, 170% of their mean size (0.46 eV without RPBE)", "signs": "differ, but only by RPBE's"}, "in_rev-vdW-DF2": {"bonded": "Al to 3 Al; N to 1 Al", "bonds_to_the_slab_Å": {"Al1–Al(s)": [2.58, 2.58, 3.06], "N6–Al(s)": [2.01]}, "own_bonds_Å": {"Al1–N6": 1.97, "C2–N6": 1.49, "N6–C7": 1.49, "Al1–I11": 2.54}, "bader_charge_e": -0.03, "bader_charges_e": {"Al1": 1.61, "C2": 0.28, "N6": -1.51, "C7": 0.27, "I11": -0.74}, "work_function_eV": {"clean": 4.06, "with_it": 4.33}, "largest_move_of_a_slab_atom_Å": 0.63, "poses_and_their_eV_above_it_on_the_structures_mesh": [["Al to 3 Al; N to 1 Al", 0.0], ["Al to 3 Al; N to 1 Al", 0.18], ["Al to 3 Al and 1 Cu; N to 1 Al", 0.26], ["Al to 4 Al and 1 Cu; N to 1 Al; I to 1 Al", 0.47]], "structure_Å": "Al1 0.00 0.00 2.08; C2 -2.59 0.89 2.98; H3 -2.34 0.64 4.02; H4 -3.38 1.65 2.98; H5 -2.97 -0.02 2.49; N6 -1.39 1.39 2.26; C7 -0.88 2.59 2.98; H8 0.03 2.97 2.49; H9 -1.65 3.39 2.98; H10 -0.64 2.34 4.02; I11 0.78 -0.78 4.38; Al(s) -1.78 1.78 0.34; Al(s) -1.04 -1.57 0.32; Al(s) 1.57 1.04 0.32"}, "run_times": ["a search for a fragment's poses with the learned potential PET-MAD (99 atoms): 788 s on 16 vCPUs (Intel Xeon).", "relaxations with a learned potential, and not DFT (99 atoms): 30 s on one shared H100.", "rev-vdW-DF2 relaxation of a slab, 6 runs (88 to 99 atoms): 45 to 527 s each on 16 vCPUs (AMD EPYC, Intel Xeon).", "rev-vdW-DF2 single point on a slab, with a search for lower electronic states, 3 runs (88 to 99 atoms): 29 to 356 s each on 16 vCPUs (AMD EPYC).", "r²SCAN+rVV10 single point on a slab, with a search for lower electronic states, 2 runs (88 to 99 atoms): 112 to 154 s each on 16 vCPUs (AMD EPYC).", "optB88-vdW single point on a slab, with a search for lower electronic states, 2 runs (88 to 99 atoms): 32 to 76 s each on 16 vCPUs (AMD EPYC).", "RPBE single point on a slab, with a search for lower electronic states, 2 runs (88 to 99 atoms): 34 to 42 s each on 16 vCPUs (AMD EPYC).", "rev-vdW-DF2 force constants of an adsorbate by finite differences in the DFT code, 2 runs (99 atoms): 804 to 2,289 s each on 16 vCPUs (AMD EPYC, Intel Xeon)."]}